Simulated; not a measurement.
{"formula": "AgAsSeO6", "space_group": "P312", "property": "Seebeck coefficient against doping and temperature", "of": {"carriers": "electrons"}, "method": {"name": "Boltzmann equation at a constant relaxation time, on r²SCAN's bands with spin–orbit coupling", "program": "The DFT code and BoltzTraP2 26.3.1", "known_error": "In our tests on 18 doped crystals with gaps under 1 eV in r²SCAN, it missed 76 measured coefficients by 24 μV/K in the median, and nine in ten by under 100."}, "notes": ["BoltzTraP2 interpolated the bands from 223 k-points that symmetry leaves distinct, and misses further points near the edges by about 1 meV.", "Each mass is that of one parabolic band with as many electrons and the same conductivity or Seebeck coefficient. Those are of the electrons alone, and count the undoped crystal's own among them.", "The values without an axis are for grains of all orientations side by side.", "While one sign of carrier conducts, the coefficient depends on how the relaxation time changes with energy, and not on its length. The second set of values has scattering in proportion to the density of states, which in doped crystals missed measurements by more, nearly always falling short, and sometimes had the wrong sign.", "The highest power factor is sought among the dopings of 10¹⁷ to 10²¹ per cm³ that give the coefficient the carriers' own sign, and leave the Fermi level within 0.5 eV of the gap.", "Doping only moves the Fermi level in the static crystal's bands, which is crude at 10²¹ per cm³. Phonon drag and polarons are left out, and whether the crystal can be so doped or so heated isn't calculated.", "The remaining notes are on the crystal's structure and ground state.", "r²SCAN puts Cu's and Ag's filled d levels too high, so such a compound's gap is typically 0.8 to 1.5 eV too narrow, and can close."], "caution": "Some of these results are doubtful; see the notes after them.", "values": {"net_doping_per_cm3": [1e+18, 1e+19, 1e+20, 1e+21], "seebeck_coefficient_microvolt_per_K": {"300 K": [-373, -185, -55, null], "600 K": [-454, -269, -104, null], "900 K": [-268, -300, -144, null]}, "seebeck_coefficient_with_scattering_by_density_of_states_microvolt_per_K": {"300 K": [-322, -143, -32, null], "600 K": [-410, -220, -65, null], "900 K": [-357, -262, -96, null]}, "seebeck_coefficient_by_axis_microvolt_per_K": {"a": {"300 K": [-373, -185, -55, null], "600 K": [-456, -269, -104, null], "900 K": [-313, -306, -144, null]}, "c": {"300 K": [-373, -185, -55, null], "600 K": [-446, -269, -103, null], "900 K": [-152, -284, -142, null]}}, "conductivity_over_relaxation_time_1e18_per_ohm_m_s": {"300 K": [0.071, 0.71, 6.5, null], "600 K": [0.07, 0.68, 6.3, null], "900 K": [0.25, 0.7, 6.1, null]}, "conductivity_over_relaxation_time_by_axis_1e18_per_ohm_m_s": {"a": {"300 K": [0.08, 0.79, 7.3, null], "600 K": [0.079, 0.76, 7.1, null], "900 K": [0.27, 0.79, 6.9, null]}, "c": {"300 K": [0.054, 0.53, 4.9, null], "600 K": [0.053, 0.51, 4.7, null], "900 K": [0.21, 0.53, 4.5, null]}}, "undoped_seebeck_coefficient_microvolt_per_K": {"600 K": -338, "900 K": -232}, "undoped_seebeck_coefficient_with_scattering_by_density_of_states_microvolt_per_K": {"600 K": -568, "900 K": -370}, "undoped_seebeck_coefficient_by_axis_microvolt_per_K": {"a": {"600 K": -420, "900 K": -290}, "c": {"600 K": -142, "900 K": -88}}, "undoped_conductivity_over_relaxation_time_1e18_per_ohm_m_s": {"600 K": 0.013, "900 K": 0.22}, "undoped_conductivity_over_relaxation_time_by_axis_1e18_per_ohm_m_s": {"a": {"600 K": 0.014, "900 K": 0.24}, "c": {"600 K": 0.011, "900 K": 0.19}}, "undoped_carriers_of_each_sign_per_cm3": {"600 K": 1.5e+17, "900 K": 2.9e+18}, "fermi_level_above_the_conduction_band_bottom_eV": {"300 K": [-0.05, 0.03, 0.19, null], "600 K": [-0.15, -0.02, 0.17, null], "900 K": [-0.18, -0.08, 0.15, null]}, "conductivity_mass_in_electron_masses": {"300 K": [0.39, 0.4, 0.43, null], "600 K": [0.41, 0.42, 0.45, null], "900 K": [0.43, 0.44, 0.46, null]}, "seebeck_mass_in_electron_masses": {"300 K": [0.39, 0.39, 0.4, null], "600 K": [0.4, 0.4, 0.41, null], "900 K": [0.4, 0.4, 0.41, null]}, "highest_power_factor_over_relaxation_time_1e10_W_per_m_K2_s": {"300 K": 2.6, "600 K": 7.1, "900 K": 13}, "doping_at_that_power_factor_per_cm3": {"300 K": 2e+19, "600 K": 6e+19, "900 K": 1e+20}, "seebeck_coefficient_at_that_power_factor_microvolt_per_K": {"300 K": -134, "600 K": -134, "900 K": -138}, "gap_of_these_bands_eV": 0.71}, "structure": {"cell": {"a": 4.823, "c": 5.36}, "sites": [["Ag", "1a", 0, 0, 0], ["As", "1d", "1/3", "2/3", 0.5], ["Se", "1f", "2/3", "1/3", 0.5], ["O", "6l", 0.38, 0.0044, 0.3081]], "relaxed_in": "r²SCAN", "starting_structure": "a calculated one from the Alexandria database"}, "ground_state": {"method": "r²SCAN", "program": "dft", "energy_above_hull_meV_per_atom": 42, "magnetic_order": "none"}, "notes_on_the_results": {"notes": ["The undoped crystal's own electrons and holes change the coefficient by 10 μV/K or more up to 10¹⁹ per cm³ at 900 K, and the second set's often at heavier doping and lower temperature too. Those values hang on the gap, and on giving electrons and holes the same relaxation time. r²SCAN usually makes a gap too narrow. HSE06 gives these bands a gap of 1.97 eV.", "The bands have a gap of 0.71 eV, against a gap of 0.76 eV without spin–orbit coupling.", "Within 0.3 eV of their bottom, the conduction bands have minima at Γ (one valley).", "The undoped values hang on the gap, and the coefficient above all on the assumption that electrons and holes have the same relaxation time. At 300 K the gap is too wide for the sums to give them.", "A null Seebeck coefficient at one doping is where the Fermi level would lie over 0.5 eV beyond the gap, which wasn't calculated."]}, "run_times": {"this_property": ["r²SCAN+SOC single point with band energies, 3 runs (9 atoms, 6×6×6 k-mesh): from 6 s (bands at 15 k-points) to 25 s (bands at 193 k-points) on 16 vCPUs (AMD EPYC), summing to 38 s.", "BoltzTraP2, band interpolation and Boltzmann transport (9 atoms, 8 bands, 223 irreducible k-points): 8 s on 4 vCPUs (AMD EPYC).", "BoltzTraP2, band interpolation and search for valleys (9 atoms, 8 bands, 223 irreducible k-points): 5 s on 4 vCPUs (AMD EPYC).", "Together these used 11 vCPU-minutes."]}}